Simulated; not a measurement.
{"title": "The binding of F–H pairs in Mo", "host": {"structure": "body-centred cubic", "space_group": "Im-3m (229)", "sites_in_the_supercell": 108, "its_shortest_side_Å": 13.4}, "method": "Plane-wave PAW DFT in VASP 6.6.1, at 0 K and with no zero-point energy, in one periodic supercell of the ideal crystal. The learned potential PET-MAD proposed starts, and r²SCAN relaxed them. PBEsol and RPBE are single points on those structures, scaled to each one's own volume, and might themselves prefer others. All three share r²SCAN's corrections for a denser k-mesh and for elastic images. Relaxations were at a fixed lattice, at 420 eV on a 2×2×2 Γ-centred mesh. The pairs' began shaken, and any symmetry that they nearly ended with was then made exact. The guests' values are from final single points at 500 eV, on a 3×3×3 Γ-centred mesh, with Gaussian smearing of 0.2 eV extrapolated to none. The denser mesh is 5×5×5 Γ-centred, with r²SCAN's density held, so VASP warns of its stress and forces, which aren't used. The potential relaxed 73 placings of the pair, and r²SCAN 4 of those: the nearest few, and the potential's lowest. So a lower form, or a bound one further apart, can have been missed. Sites are compared without the correction for images, with a replaced atom going to the bulk. No run with a guest had spin.", "definitions": "A binding energy is the total energy of the two lone guests' cells, less that of the pair's cell and the perfect one, so it's positive where they attract. It's corrected for each cell's elastic energy with its periodic images, by point dipoles in an anisotropic continuum, from r²SCAN's stresses and stiffness in all three methods. Each guest is on the site that r²SCAN found lowest for it alone, of those listed as tried, and may shift in a pair. Only the lowest place of each sort is given, and another, such as a second kind of void, can lie within 0.03 eV. The host lacks only the atoms that the guests replace. No further vacancy, antisite or third guest takes part, and nothing precipitates, though any of those may lie far lower. Spins are collinear, with no spin–orbit coupling. A relaxation volume is that by which the free crystal would swell, and a moment is that in the atom's own sphere. A guest's neighbours are the host's atoms up to 0.35 Å beyond its nearest. A lone guest's offset of under 0.1 Å from its site may only be left from a shaken start.", "lab_check": "Pairs of a substitutional and an interstitial guest missed our mark against measurements. For O with Ti, V and Ta in Nb, r²SCAN binds too weakly by 0.19, 0.14 and 0.24 eV (27, 25 and 80%), so its mean error is 37% of their mean binding, where the mark was 30%. The signs and the order are right. Those measurements (Lauf and Altstetter, Acta Metall. 27, 1979) rest on a model of trapping in alloys of a few per cent. No other host, and no interstitial but O, was checked.", "known_errors": "The cell's size is probably the largest error. Going from 108 to 256 atoms moved r²SCAN's binding energy of the closest pair by 0.004 eV (2%) for Al–Al in Cu and 0.005 (10%) for Cu–Cu in Al, but by 0.08 (48%) for Ti–O in Al, whose greatest fell by 0.06 (60%). So one of under about 0.1 eV may be the cell's, even where the methods agree. Relaxing at the coarser settings can leave 0.02 eV, which is 20% of a weak binding of 0.1 eV. In five cases, denser meshes moved r²SCAN's by up to 0.024 eV (at most 14% of a case's largest), and the other two methods', with the shared correction, by up to 0.04 (at most 42%). In two, a higher cutoff with harder datasets moved them by up to 0.008 eV (5%). Those tests moved a lone guest's relaxation volume by up to 1.3 Å³ (20%). A harder search with the same potential, from another seed, found no lower pair in 6 of 6 cases. All these tests were in Al or Cu, but for one of the self-consistent mesh in Mo. Halving the smearing moves a binding energy by 0.005 eV on average (5% of a weak one), and by up to 0.025. No second code has repeated these values.", "host's_volume_per_atom_Å³": {"r²SCAN": 15.7, "PBEsol": 15.36, "RPBE": 16.04}, "lone_guests_in_r²SCAN": {"F": {"site": "off-centre in a vacancy of Mo", "other_sites_tried_eV_above_it": {"between the sites": 0.39}, "neighbours_Å": "1 Mo at 2.18, 4 Mo at 2.34", "off_its_site_Å": 1.05, "Bader_charge": -0.79, "relaxation_volume_Å³": -1.5, "principal_elastic_dipoles_eV": [-3.2, -2.1, -2.1]}, "H": {"site": "between the sites", "other_sites_tried_eV_above_it": {"off-centre in a vacancy of Mo": 2.04}, "neighbours_Å": "4 Mo at 1.84", "Bader_charge": -0.53, "relaxation_volume_Å³": 3.1, "principal_elastic_dipoles_eV": [4.8, 5.4, 5.4]}}, "pairs": [{"distance_Å": 2.13, "binding_energy_eV": {"r²SCAN": 0.925, "PBEsol": 0.917, "RPBE": 0.848}, "of_which_the_corrections_eV": {"for_images": -0.004, "to_the_densest_mesh": 0.005}, "r²SCAN": {"shared_neighbours": 0, "change_in_relaxation_volume_Å³": -1.2, "host's_largest_move_Å": 0.09, "F": {"neighbours_Å": "1 Mo at 2.16, 2 Mo at 2.28, 2 Mo at 2.40", "off_its_site_Å": 1.09, "Bader_charge": -0.79}, "H": {"neighbours_Å": "1 Mo at 1.89, 2 Mo at 1.94", "Bader_charge": -0.4}}}, {"distance_Å": 2.33, "binding_energy_eV": {"r²SCAN": 0.29, "PBEsol": 0.262, "RPBE": 0.278}, "of_which_the_corrections_eV": {"for_images": -0.002, "to_the_densest_mesh": -0.008}, "r²SCAN": {"shared_neighbours": 2, "change_in_relaxation_volume_Å³": 0.4, "host's_largest_move_Å": 0.17, "F": {"neighbours_Å": "1 Mo at 2.17, 2 Mo at 2.28, 2 Mo at 2.46", "off_its_site_Å": 1.08, "Bader_charge": -0.79}, "H": {"neighbours_Å": "2 Mo at 1.85, 1 Mo at 1.86, 1 Mo at 1.91", "Bader_charge": -0.52}}}, {"distance_Å": 2.37, "binding_energy_eV": {"r²SCAN": 0.987, "PBEsol": 0.994, "RPBE": 0.904}, "of_which_the_corrections_eV": {"for_images": -0.004, "to_the_densest_mesh": -0.001}, "r²SCAN": {"shared_neighbours": 0, "change_in_relaxation_volume_Å³": -1.8, "host's_largest_move_Å": 0.09, "F": {"neighbours_Å": "1 Mo at 2.16, 2 Mo at 2.33, 2 Mo at 2.35", "off_its_site_Å": 1.08, "Bader_charge": -0.79}, "H": {"neighbours_Å": "1 Mo at 1.88, 2 Mo at 2.10", "Bader_charge": -0.4}}}, {"distance_Å": 2.66, "binding_energy_eV": {"r²SCAN": 0.086, "PBEsol": 0.084, "RPBE": 0.083}, "of_which_the_corrections_eV": {"for_images": -0.002, "to_the_densest_mesh": -0.001}, "r²SCAN": {"shared_neighbours": 2, "change_in_relaxation_volume_Å³": 0.1, "host's_largest_move_Å": 0.16, "F": {"neighbours_Å": "1 Mo at 2.18, 2 Mo at 2.33, 2 Mo at 2.36", "off_its_site_Å": 1.07, "Bader_charge": -0.8}, "H": {"neighbours_Å": "3 Mo at 1.85, 1 Mo at 1.87", "Bader_charge": -0.52}}}], "greatest_binding_energy_of_these_eV": {"r²SCAN": 0.987, "PBEsol": 0.994, "RPBE": 0.904}, "the_methods'_agreement": {"the_closest_form": "attracts in r²SCAN, PBEsol and RPBE", "each_method's_lowest_form": "attracts in r²SCAN, PBEsol and RPBE", "methods_that_prefer_another_form_than_r²SCAN's_by_over_0.02_eV": "none"}, "pairing_constant": {"about": "The number of pairs over the product of the lone guests' numbers, all three counted per host atom, in a dilute solution at equilibrium. It's summed over the listed forms that bind, each by its number of orientations, and has no vibrational or magnetic entropy, so it's good only to an order of magnitude at best. It's less sure where a lone guest rattles on its site, as F does in Cu, whose 24 orientations could as well count as one. The guests may not move fast enough to reach it.", "log10_at_100_°C": {"r²SCAN": 13.2, "PBEsol": 13.3, "RPBE": 12.1}, "log10_at_400_°C": {"r²SCAN": 7.3, "PBEsol": 7.4, "RPBE": 6.7}}, "atoms_near_r²SCAN's_lowest_pair_Å": "F 0.00 0.00 0.00; H 2.36 -0.23 0.00; Mo 4.22 0.02 0.00; Mo 2.64 -1.57 -1.58; Mo 2.64 -1.57 1.58; Mo -2.16 0.01 0.00; Mo -0.47 -1.61 1.62; Mo -0.47 -1.61 -1.62; Mo -0.47 1.63 1.62; Mo -0.47 1.63 -1.62; Mo 2.65 1.60 1.59; Mo 2.65 1.60 -1.59; Mo 1.09 -3.17 0.00; Mo 1.09 0.01 3.18; Mo 1.09 0.01 -3.18; Mo 1.10 3.19 0.00", "doubts": ["Some of these results are doubtful; see the notes after them."], "notes_on_the_results": {"doubts": ["Alone, F is in effect an interstitial bound to a vacancy, so part of a binding may be to the vacancy.", "r²SCAN's binding energy is still +0.09 eV in the farthest form, so further shells, and the guests' periodic images, may matter too."]}, "run_times": ["a reference's energy against its size, by r²SCAN in VASP (1 atoms): 62 s on 32 vCPUs (AMD EPYC).", "a reference's energy against its size, by PBEsol in VASP (1 atoms): 46 s on 32 vCPUs (AMD EPYC).", "a reference's energy against its size, by RPBE in VASP (1 atoms): 48 s on 32 vCPUs (AMD EPYC).", "a relaxation by r²SCAN at the quick settings, in VASP, 13 runs (108 to 109 atoms): 2,053 to 11,658 s each on 32 vCPUs (AMD EPYC, Intel Xeon).", "the strained host, for its stiffness, by r²SCAN in VASP, 6 runs (1 atoms): 311 to 1,766 s each on 32 vCPUs (AMD EPYC).", "tests of the perfect cell for a distortion and a moment, by r²SCAN in VASP (108 atoms): 12,443 s on 32 vCPUs (AMD EPYC).", "a single point by r²SCAN at the final settings, and on a denser mesh with its density held, in VASP, 9 runs (108 to 109 atoms): 3,736 to 18,948 s each on 32 vCPUs (AMD EPYC, Intel Xeon).", "a search with the learned potential PET-MAD, 9 runs: 59 to 284 s each on 8 vCPUs (AMD EPYC).", "a single point by PBEsol at the final settings, in VASP, 7 runs (108 to 109 atoms): 833 to 6,735 s each on 32 vCPUs (AMD EPYC, Intel Xeon).", "a single point by RPBE at the final settings, in VASP, 7 runs (108 to 109 atoms): 1,136 to 2,856 s each on 32 vCPUs (AMD EPYC, Intel Xeon)."]}